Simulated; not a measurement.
{"formula": "Y6Cu5Au", "space_group": "Cmmm", "property": "optical response and colour of a metal", "method": {"name": "r²SCAN", "program": "dft", "known_error": "In our tests on 21 metals, its reflectance near 633 nm missed the measured one by 4 percentage points in the median, but by 19 to 28 in copper, TiN and AuAl₂, and in an earlier test by 38 in VN."}, "notes": ["The spectrum is that of independent particles, without local fields or spin–orbit coupling. The free electrons' damping isn't calculated, but taken as 0.1 eV. The transitions between bands are smeared by 0.1 eV, and their lifetimes, which would smooth peaks and dips, are left out.", "A reflectance is a flat surface's at normal incidence, and the colour is that of its mirror reflection in daylight. They and ε are means over polarisations. The film is free-standing and has that mean ε, and the sunlight is AM1.5G. The sphere is far smaller than the wavelength, and a value for a range is a mean over photon energy. The dip is the lowest clear local minimum from 390 to 750 nm, and its place is only rough.", "r²SCAN puts the filled d bands of Cu too high, so any transitions from them begin too low, in a true metal by some tenths of an eV.", "The lowest plasmon is taken as the first energy at which ε₁ rises through zero with an ε₂ under 2, or under 5 if that zero is sharp. The strongest peak of energy loss can lie far higher. Over 8 eV ε₁ often grazes zero, so the plasmon can be many eV wide, and another zero could have counted. Its energy hasn't been tested against measurement."], "values": {"unscreened_plasma_energy_of_free_electrons_eV": 4.62, "least_unscreened_plasma_energy_over_polarisations_eV": 4.37, "polarisation_of_plasmon_and_onset": "none, as they are those of the mean ε", "lowest_plasmon_eV": 12.04, "interband_onset_eV": null, "reflectance_percent": {"450 nm": 33, "550 nm": 37, "633 nm": 51, "650 nm": 56}, "permittivity_at_633_nm": {"ε1": -3.5, "ε2": 5.5}, "dip_in_reflectance": {"wavelength_nm": 400, "reflectance_percent": 29}, "interband_ε2": {"0.5 eV": 57, "0.75 eV": 50, "1 eV": 32, "1.25 eV": 14, "1.5 eV": 7.2, "2 eV": 5.3, "3 eV": 6.1, "5 eV": 8.4}, "plasmonic_quality_−ε1/ε2_at_633_nm": 0.64, "colour_CIELAB": {"L*": 68, "a*": 5, "b*": 7, "C*": 9}, "sunlight_absorbed_by_an_opaque_piece_percent": 38, "daylight_through_a_10_nm_film_percent": 52, "width_of_hyperbolic_range_eV": 0.0, "absorption_of_a_small_sphere_in_water_um2_per_um3": {"400 to 700 nm": 31, "700 to 1350 nm": 6.1}, "mean_interband_ε2_from_800_to_2500_nm": 31}, "structure": {"cell": {"a": 4.926, "b": 14.787, "c": 6.984}, "sites": [["Y", "4k", 0, 0, 0.2459], ["Y", "8n", 0, 0.3317, 0.2476], ["Cu", "2b", 0.5, 0, 0], ["Cu", "4i", 0, 0.1646, 0], ["Cu", "4j", 0, 0.1699, 0.5], ["Au", "2c", 0.5, 0, 0.5]], "relaxed_in": "r²SCAN", "starting_structure": "a calculated one from the Alexandria database"}, "ground_state": {"method": "r²SCAN", "program": "dft", "energy_above_hull_meV_per_atom": 23, "magnetic_order": "none"}, "notes_on_the_results": {"notes": ["The free electrons' plasma energy is 4.62 eV (4.7 along a, 4.8 along b and 4.4 along c). The mean ε₁ first rises through zero at 2.23 eV, but with an ε₂ of 7.0 that is too damped to count as a plasmon. The lowest zero that is sharp, or has little loss, is the plasmon at 12.04 eV.", "Up to 8 eV, the mean ε₂ of the transitions between bands has a local peak of 11 at 4.4 eV. It is already over 1 at 0.3 eV, the lowest energy that is looked at, so no onset is given. A clear window, in which it stays under 1 just above the plasmon, is looked for only where the plasmon lies under 5 eV.", "Between 0.5 and 5 eV, a small sphere of it in water absorbs with its most prominent peak at 1.98 eV, where its cross-section for each volume is 38 μm² per μm³ and ε is −3.1 + 5.5i. By 5 eV that cross-section has risen further, to 63. The sphere's plasmon needs ε₁ near −3.5 and a small ε₂.", "From 2.26 eV to 2.46 eV, ε₁ is negative for one polarisation and positive for another, and that is the widest of several such stretches. But to count as hyperbolic it has to be larger in size than ε₂ in both, and no such range is 0.05 eV wide. Within that stretch it comes nearest at 2.41 eV, where ε is −0.11 + 7.4i along a, 0.12 + 7.4i along b and −0.09 + 7.4i along c."]}, "run_times": {"this_property": ["r²SCAN single point with independent-particle optics (12 atoms, 270 k-points, 135-point k-mesh for the optics, 194 bands, k·p interpolation between the k-points): 2.5 min on 4 vCPUs (Intel Xeon)."]}}